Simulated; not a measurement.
{"formula": "Rb2Mg(H2P2O7)2·2H2O", "space_group": "P-1", "property": "Seebeck coefficient against doping and temperature", "of": {"carriers": "electrons"}, "method": {"name": "Boltzmann equation at a constant relaxation time, on HSE06's bands with spin–orbit coupling, as our own script fitted them to its levels and r²SCAN's", "program": "The DFT code and BoltzTraP2 26.3.1", "known_error": "In our only tests with gaps over 1 eV in r²SCAN, on three oxides and TiCoSb, whose gaps reach 2.2 eV, it fell short of all 14 measured coefficients, typically by a third."}, "notes": ["BoltzTraP2 interpolated the bands from 185 k-points that symmetry leaves distinct, and misses further points near the edges by about 1 meV.", "Each mass is that of one parabolic band with as many electrons and the same conductivity or Seebeck coefficient.", "The values without an axis are for grains of all orientations side by side. In so low a symmetry the axes are the conductivity's principal ones, which are found anew at each doping and temperature.", "While one sign of carrier conducts, the coefficient depends on how the relaxation time changes with energy, and not on its length. The second set of values has scattering in proportion to the density of states, which in doped crystals missed measurements by more, nearly always falling short, and sometimes had the wrong sign.", "The highest power factor is sought among the dopings of 10¹⁷ to 10²¹ per cm³ that give the coefficient the carriers' own sign, and leave the Fermi level within 0.5 eV of the gap.", "Doping only moves the Fermi level in the static crystal's bands, which is crude at 10²¹ per cm³. Phonon drag and polarons are left out, and whether the crystal can be so doped or so heated isn't calculated.", "The remaining notes are on the crystal's structure and ground state.", "The gap in r²SCAN is typically 20 to 30% too narrow, by our tests."], "caution": "Some of these results are doubtful; see the notes after them.", "structure": {"cell": {"a": 6.925, "b": 7.403, "c": 7.76, "alpha": 81.58, "beta": 70.35, "gamma": 85.1}, "sites": [["Rb", "2i", 0.3979, 0.7763, 0.2114], ["Mg", "1a", 0, 0, 0], ["H", "2i", 0.1233, 0.1852, 0.6459], ["H", "2i", 0.121, 0.3185, 0.7877], ["H", "2i", 0.2411, 0.4611, 0.0389], ["H", "2i", 0.4231, 0.2338, 0.4165], ["P", "2i", 0.1548, 0.2328, 0.2563], ["P", "2i", 0.2618, 0.6919, 0.7456], ["O", "2i", 0.0626, 0.2073, 0.7749], ["O", "2i", 0.087, 0.7273, 0.6473], ["O", "2i", 0.1857, 0.1136, 0.1078], ["O", "2i", 0.2339, 0.1564, 0.411], ["O", "2i", 0.2418, 0.4983, 0.842], ["O", "2i", 0.2504, 0.4231, 0.1686], ["O", "2i", 0.2469, 0.8373, 0.8654], ["O", "2i", 0.4551, 0.7088, 0.5689]], "relaxed_in": "r²SCAN", "starting_structure": "a calculated one from the Materials Project"}, "values": {"net_doping_per_cm3": [1e+18, 1e+19, 1e+20, 1e+21], "seebeck_coefficient_microvolt_per_K": {"300 K": [-406, -215, -70, null], "600 K": [-497, -301, -126, null], "900 K": [-550, -353, -168, null]}, "seebeck_coefficient_with_scattering_by_density_of_states_microvolt_per_K": {"300 K": [-358, -173, -47, null], "600 K": [-449, -255, -91, null], "900 K": [-502, -306, -127, null]}, "seebeck_coefficient_by_axis_microvolt_per_K": {"best conducting": {"300 K": [-406, -215, -70, null], "600 K": [-497, -301, -126, null], "900 K": [-550, -353, -168, null]}, "second": {"300 K": [-406, -216, -70, null], "600 K": [-497, -301, -126, null], "900 K": [-550, -353, -168, null]}, "third": {"300 K": [-406, -215, -70, null], "600 K": [-496, -301, -126, null], "900 K": [-550, -353, -169, null]}}, "conductivity_over_relaxation_time_1e18_per_ohm_m_s": {"300 K": [0.055, 0.55, 5.3, null], "600 K": [0.054, 0.54, 5.2, null], "900 K": [0.053, 0.53, 5.2, null]}, "conductivity_over_relaxation_time_by_axis_1e18_per_ohm_m_s": {"best conducting": {"300 K": [0.057, 0.57, 5.5, null], "600 K": [0.056, 0.56, 5.5, null], "900 K": [0.055, 0.55, 5.4, null]}, "second": {"300 K": [0.054, 0.54, 5.3, null], "600 K": [0.053, 0.53, 5.2, null], "900 K": [0.052, 0.52, 5.1, null]}, "third": {"300 K": [0.053, 0.53, 5.1, null], "600 K": [0.052, 0.52, 5.1, null], "900 K": [0.051, 0.51, 5.0, null]}}, "fermi_level_above_the_conduction_band_bottom_eV": {"300 K": [-0.06, 0.01, 0.15, null], "600 K": [-0.17, -0.04, 0.13, null], "900 K": [-0.3, -0.12, 0.11, null]}, "conductivity_mass_in_electron_masses": {"300 K": [0.51, 0.52, 0.53, null], "600 K": [0.53, 0.53, 0.54, null], "900 K": [0.53, 0.54, 0.54, null]}, "seebeck_mass_in_electron_masses": {"300 K": [0.51, 0.51, 0.52, null], "600 K": [0.51, 0.51, 0.52, null], "900 K": [0.52, 0.52, 0.52, null]}, "highest_power_factor_over_relaxation_time_1e10_W_per_m_K2_s": {"300 K": 3.0, "600 K": 8.3, "900 K": 15}, "doping_at_that_power_factor_per_cm3": {"300 K": 3e+19, "600 K": 9e+19, "900 K": 2e+20}, "seebeck_coefficient_at_that_power_factor_microvolt_per_K": {"300 K": -130, "600 K": -131, "900 K": -132}, "gap_of_these_bands_eV": 7.29}, "ground_state": {"method": "r²SCAN", "program": "dft", "energy_above_hull_meV_per_atom": 0, "magnetic_order": "none"}, "notes_on_the_results": {"notes": ["The bands are r²SCAN's, corrected by a fit to HSE06's own levels at 37 k-points. Near the edges the fit misses a point that is left out of it by about 2 meV, on average.", "The bands have a gap of 7.29 eV, against a gap of 6.14 eV in r²SCAN with spin–orbit coupling.", "Within 0.3 eV of their bottom, the conduction bands have minima at Γ (one valley).", "A null Seebeck coefficient at one doping is where the Fermi level would lie over 0.5 eV beyond the gap, which wasn't calculated."]}, "run_times": {"this_property": ["r²SCAN+SOC single point with band energies, 6 runs (31 atoms, 36 k-points): from 22 s (bands at 7 k-points) to 50 s (bands at 55 k-points) on 16 vCPUs, summing to 3.9 min.", "Gaussian-process model of a hybrid's correction to the bands, 3 runs: 2 s each on 4 vCPUs (AMD EPYC), summing to 6 s.", "HSE06+SOC single point with band energies, 3 runs (31 atoms, 12 k-points, light settings): from 52 s (bands at 9 k-points) to 80 s (bands at 12 k-points) on 32 vCPUs (AMD EPYC), summing to 3.2 min.", "BoltzTraP2, band interpolation and Boltzmann transport (31 atoms, 14 bands, 185 irreducible k-points): 5 s on 4 vCPUs (AMD EPYC).", "BoltzTraP2, band interpolation and search for valleys (31 atoms, 14 bands, 185 irreducible k-points): 3 s on 4 vCPUs (AMD EPYC).", "Together these used 2.8 vCPU-hours."]}}